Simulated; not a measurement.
{"formula": "C24H12", "space_group": "P2_1/c", "property": "effective masses", "method": {"name": "r²SCAN+rVV10 without spin–orbit coupling or phonons, as the bare bands' conductivity masses, averaged over each edge's carriers at 300 K", "program": "The DFT code and BoltzTraP2 26.3.1"}, "notes": ["A carrier's mass is the harmonic mean over directions.", "The distance to the next band is the least at one k-point, among the states within 0.1 eV of the edge.", "Values are capped at 50 mₑ. A heavier mass is only rough, and the interpolation's noise can make it far too light.", "Coordinates of k are in the reciprocal axes of the conventional cell.", "The remaining notes are on the crystal's structure and ground state.", "In a crystal of molecules, the gap in r²SCAN+rVV10 was typically 35 to 45% narrower than by G₀W₀ in our tests."], "caution": "The crystal's structure or ground state is in some doubt; see the notes after the results.", "structure": {"cell": {"a": 9.894, "b": 4.621, "c": 15.777, "beta": 110.19}, "sites": [["C", "4e", 0.0201, 0.2083, 0.4395], ["C", "4e", 0.0401, 0.0818, 0.8795], ["C", "4e", 0.0825, 0.0436, 0.1857], ["C", "4e", 0.1212, 0.627, 0.0665], ["C", "4e", 0.1414, 0.0809, 0.5058], ["C", "4e", 0.1822, 0.0074, 0.8857], ["C", "4e", 0.2188, 0.5377, 0.6923], ["C", "4e", 0.2421, 0.7529, 0.1332], ["C", "4e", 0.2824, 0.161, 0.5113], ["C", "4e", 0.299, 0.1338, 0.9488], ["C", "4e", 0.3819, 0.6663, 0.138], ["C", "4e", 0.4016, 0.0337, 0.5792], ["H", "4e", 0.0666, 0.2058, 0.231], ["H", "4e", 0.1966, 0.6521, 0.339], ["H", "4e", 0.3114, 0.0608, 0.2428], ["H", "4e", 0.4069, 0.0777, 0.9517], ["H", "4e", 0.4737, 0.7661, 0.189], ["H", "4e", 0.5096, 0.0959, 0.5834]], "relaxed_in": "r²SCAN+rVV10", "starting_structure": "a measured one from the Crystallography Open Database"}, "values": {"electron_mass_mₑ": 4.4, "electron_masses_by_direction_mₑ": {"along b": 2.8, "at 4° from a": 3.4, "at 4° from the normal to the ab plane": 32}, "electron_density_of_states_mass_mₑ": 4.6, "effective_density_of_conduction_states_at_300_K_per_cm3": 2.5e+20, "conduction_bottom_at": "Γ", "distance_to_the_next_conduction_band_eV": 0.0, "hole_mass_mₑ": 4.3, "hole_masses_by_direction_mₑ": {"along b": 1.5, "along a": 28, "normal to the ab plane": "over 50"}, "hole_density_of_states_mass_mₑ": 7.2, "effective_density_of_valence_states_at_300_K_per_cm3": 4.9e+20, "valence_top_at": "zone-boundary point k = (0, 0.5, 0)", "distance_to_the_next_valence_band_eV": 0.0}, "ground_state": {"method": "r²SCAN+rVV10", "program": "dft", "energy_above_hull_meV_per_atom": 115, "magnetic_order": "none"}, "notes_on_the_results": {"notes": ["Holes, whose edge lies at the zone-boundary point k = (0, 0.5, 0): 1.51 mₑ along b, 27.6 along a and 1900 normal to the ab plane, with a harmonic mean of 4.29. Their density-of-states mass, with all bands and valleys, is 7.21 mₑ. Two bands meet at the edge, to within 5 meV.", "The remaining notes are on the crystal's structure and ground state.", "Its volume ends 5% smaller than in the measured structure from which it began. The calculation leaves out thermal and zero-point expansion.", "Learned potentials relaxed some other structures of this formula and put them higher, and DFT didn't calculate them, so one may still be lower."], "on_the_method": {"known_error": "We have no test on crystals of molecules or on bands as narrow as its electrons' and holes', whose masses depend strongly on the functional, and whose real carriers often hop as small polarons."}}, "run_times": {"this_property": ["r²SCAN+rVV10 single point with band energies, 5 runs (72 atoms, 18 k-points): from 40 s (bands at 174 k-points) to 1.7 min (bands at 320 k-points) on 16 vCPUs, summing to 5.6 min.", "BoltzTraP2, band interpolation and Boltzmann transport (72 atoms, 8 bands, 384 irreducible k-points): 5 s on 4 vCPUs (AMD EPYC).", "Together these used 90 vCPU-minutes."]}}